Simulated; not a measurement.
{"formula": "BaS4O13", "space_group": "C2/c", "property": "orbital make-up of the electronic states", "method": {"name": "r²SCAN, with Löwdin's projections of the states", "program": "our DFT code", "known_error": "In our tests on 61 crystals, our DFT code and VASP agreed within 0.05 eV on a centre and 1 point on a share nine times in ten, but another choice of orbitals often changes a share by 10 to 60% of itself, and typically moves a centre by 0.1 eV, or by 0.3 for an early metal's d and 0.7 for a metal's p."}, "notes": ["Our DFT code projects the states on free atoms' orbitals, made orthogonal by Löwdin's method, and our own script averages over energy, so counts and shares are approximate.", "A shell's centre is the mean energy of the middle 80% of its filled states, over all its element's atoms, and its marks are the means around their 10% and 90% points. Its count includes its share of the bonds, so a formally empty shell has one too.", "What a shell has below the lowest energy that is counted, as in the 2s bands of N, O and F, is left out, so its count can be short.", "Energies are from the valence-band top, and states are counted down to −12 eV, or −17 for Ba 5p. A shell may have gaps between its marks, so its centre is a mean and needn't be a level. Weight in a distant band can pull a mark far out, and the centre too.", "The shares of the highest filled and the lowest empty state are means over any states that are degenerate with them. Those within 0.3 eV can differ, since a flatter band nearby can outweigh that state.", "The empty d shell of Ba is projected on for the shares, and not for the counts.", "The d shell of Ba is wide enough to take in part of the neighbours' states, so its weight in the filled states can be too high.", "These states are calculated without spin–orbit coupling, which would split Ba 5p.", "The remaining notes are on the crystal's structure and ground state.", "The gap in r²SCAN is typically 20 to 30% too narrow, by our tests."], "caution": "Some of these results are doubtful; see the notes after them.", "values": {"filled_shells": {"Ba 5p": {"electrons_per_atom": 6.0, "centre_eV": -9.82, "lower_mark_eV": -10.3, "upper_mark_eV": -7.5}, "S 3p": {"electrons_per_atom": 1.3, "centre_eV": -6.11, "lower_mark_eV": -9.9, "upper_mark_eV": -3.2}, "O 2p": {"electrons_per_atom": 4.7, "centre_eV": -2.96, "lower_mark_eV": -6.9, "upper_mark_eV": -0.7}}, "shares_within_0.3_eV_of_the_valence_band_top_percent": {"O 2p": 99, "Ba 5d": 1, "the rest": 1}, "shares_within_0.3_eV_of_the_conduction_band_bottom_percent": {"O 2p": 27, "S 3p": 13, "Ba 5d": 2, "the rest": 57}, "shares_of_the_highest_filled_state_percent": {"O 2p": 99, "the rest": 1}, "shares_of_the_lowest_empty_state_percent": {"O 2p": 22, "S 3p": 9, "Ba 5d": 1, "the rest": 68}}, "structure": {"cell": {"a": 9.312, "b": 11.847, "c": 9.63, "beta": 98.3}, "sites": [["Ba", "4e", 0, 0.1968, 0.25], ["S", "8f", 0.0964, 0.3274, 0.8821], ["S", "8f", 0.243, 0.0446, 0.5755], ["O", "4e", 0, 0.6092, 0.25], ["O", "8f", 0.0024, 0.2603, 0.9527], ["O", "8f", 0.1292, 0.0152, 0.1293], ["O", "8f", 0.1399, 0.4313, 0.9713], ["O", "8f", 0.157, 0.3938, 0.3257], ["O", "8f", 0.2097, 0.0919, 0.4377], ["O", "8f", 0.2152, 0.2743, 0.8302]], "relaxed_in": "r²SCAN", "starting_structure": "a calculated one from the Materials Project"}, "ground_state": {"method": "r²SCAN", "program": "our DFT code", "energy_above_hull_meV_per_atom": 0, "magnetic_order": "none"}, "notes_on_the_results": {"notes": ["The highest energy at which Ba 5p holds most of the states is −9.66 eV, with no empty range between that and the next filled states.", "The rest of the states lies in shells that aren't named, such as most elements' outer s, or in no orbital, as between the atoms. At the conduction-band bottom it is so large that the named shells are a poor description. Most metals' empty p shells aren't projected on, so their neighbours' counts and shares take in part of that weight."]}, "run_times": {"this_property": ["Our DFT code, r²SCAN single point with density of states, 2 runs (36 atoms, 48 k-points, 384-point k-mesh for the density of states): 60 to 61 s each on 16 vCPUs (AMD EPYC).", "Of these, the runs added for the analysis of the shells (methods run: r²SCAN) used 16 vCPU-minutes.", "Of these, the runs added for the analysis of the band edges (methods run: r²SCAN) used 16 vCPU-minutes.", "A calculation may also rest on runs that weren't added for it."]}}